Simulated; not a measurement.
{"formula": "Sr6La3Cu3Ti3O20", "space_group": "Cm", "property": "magnetic ground state among collinear orders", "method": {"name": "r²SCAN", "program": "dft", "known_error": "On insulators without a U in our tests, it told rightly whether a magnet has a net moment or is an antiferromagnet in 124 of 135, missed measured ordered moments by 0.4 μB on average, and gave an order to 9 of 22 that really have none. Its competing phases and elements may have used any of our builds. Put on one zero, their energies agreed within 0.13 meV per atom in nine of ten, but about one magnetic run in fifty ended in another state."}, "notes": ["The moments are spins alone, and a site's is that within a sphere whose radius is about 0.4 of its atom's shortest bond.", "A label such as Cu3 counts that element's sites, in the structure's order."], "caution": "Some of these results are doubtful; see the notes after them.", "structure": {"cell": {"a": 20.599, "b": 3.882, "c": 11.622, "beta": 100.82}, "sites": [["Sr", "2a", 0, 0, 0], ["Sr", "2a", 0.0018, 0, 0.3234], ["Sr", "2a", 0.0059, 0, 0.6683], ["Sr", "2a", 0.1835, 0, 0.4046], ["Sr", "2a", 0.187, 0, 0.7069], ["Sr", "2a", 0.8221, 0, 0.9427], ["La", "2a", 0.1877, 0, 0.0626], ["La", "2a", 0.8244, 0, 0.5928], ["La", "2a", 0.8257, 0, 0.2778], ["Cu", "2a", 0.4062, 0, 0.1335], ["Cu", "2a", 0.4147, 0, 0.4674], ["Cu", "2a", 0.5953, 0, 0.5277], ["Ti", "2a", 0.4073, 0, 0.7986], ["Ti", "2a", 0.5979, 0, 0.2001], ["Ti", "2a", 0.6019, 0, 0.8592], ["O", "2a", 0.0867, 0, 0.5253], ["O", "2a", 0.104, 0, 0.1952], ["O", "2a", 0.1039, 0, 0.8676], ["O", "2a", 0.3029, 0, 0.4277], ["O", "2a", 0.3046, 0, 0.1129], ["O", "2a", 0.3118, 0, 0.7448], ["O", "2a", 0.4021, 0, 0.9582], ["O", "2a", 0.4121, 0, 0.3053], ["O", "2a", 0.4176, 0, 0.6316], ["O", "2a", 0.5056, 0, 0.1572], ["O", "2a", 0.5058, 0, 0.8394], ["O", "2a", 0.5956, 0, 0.3608], ["O", "2a", 0.5973, 0, 0.696], ["O", "2a", 0.6045, 0, 0.0322], ["O", "2a", 0.7005, 0, 0.905], ["O", "2a", 0.703, 0, 0.2215], ["O", "2a", 0.713, 0, 0.5668], ["O", "2a", 0.9047, 0, 0.1359], ["O", "2a", 0.9077, 0, 0.7946], ["O", "2a", 0.9173, 0, 0.4664]], "relaxed_in": "r²SCAN", "starting_structure": "a calculated one from the Materials Project"}, "values": {"magnetic_order": "antiferromagnetic", "kind_of_order_is_decided_in_this_method": true, "net_moment_μB_per_formula_unit": 0.0, "site_moments_μB": {"Cu3": [0.56, -0.56], "Cu2": [0.39, -0.39], "Cu1": [0.81, -0.81], "O13": [0.06, -0.06], "O12": [0.06, -0.06], "O10": [0.08, -0.08], "O9": [0.04, -0.04], "O7": [0.05, -0.05], "O8": [0.08, -0.08], "O5": [0.14, -0.14]}, "list_of_orders": [{"order": "the ground state's order (spins opposed in all of the Cu2–Cu3 pairs at 3.67 Å, all of the Cu1–Cu2 pairs at 3.85 Å, all of the Cu3–Cu3 pairs at 3.87 Å, all of the Cu2–Cu2 pairs at 3.87 Å and all of the Cu1–Cu2 pairs at 7.76 Å)", "energy_meV_per_magnetic_atom": -93}, {"order": "spins opposed in none of the Cu2–Cu3 pairs at 3.67 Å, all of the Cu1–Cu2 pairs at 3.85 Å, all of the Cu3–Cu3 pairs at 3.87 Å, all of the Cu2–Cu2 pairs at 3.87 Å and all of the Cu1–Cu2 pairs at 7.76 Å", "energy_meV_per_magnetic_atom": -92}, {"order": "spins opposed in all of the Cu2–Cu3 pairs at 3.67 Å, all of the Cu1–Cu2 pairs at 3.85 Å, all of the Cu3–Cu3 pairs at 3.87 Å, all of the Cu2–Cu2 pairs at 3.87 Å and none of the Cu1–Cu2 pairs at 7.76 Å", "energy_meV_per_magnetic_atom": -91}, {"order": "parallel spins (0.2 to 0.4 μB on only 2/3 of the Cu)", "energy_meV_per_magnetic_atom": 0}]}, "ground_state": {"method": "r²SCAN", "program": "dft", "energy_above_hull_meV_per_atom": 15}, "notes_on_the_results": {"notes": ["By their coarse meshes of k-points, the list's energies can be several meV off.", "The crystal's relaxation began in space group P1 with 35 atoms in the primitive cell, and ended within 0.03 Å of the higher symmetry of space group Cm.", "Spins are opposed in all of the Cu1–Cu1 pairs at 3.88 Å and in all of the Cu3–Cu3 pairs at 3.88 Å. The pairs that O bridges at over 140° are Cu–O–Cu at 3.85 Å (178°) and 3.88 Å (170 to 177°), all opposed.", "This is the lowest state found from 19 collinear starts. The list's distances and energies, per magnetic atom, are from rougher runs with fewer k-points, on the structure relaxed from parallel spins. With the two compared states relaxed and with the full k-points, this state lies 124 meV per magnetic atom below parallel spins. The list leaves out further states, from −1.3 up. The atoms that count as magnetic here are 2/3 of the Cu.", "Without a U, the gap in r²SCAN of a compound with moments on an open d shell can be several times too narrow."]}}